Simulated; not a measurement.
{"step": "AlH2(N(CH3)2)* → AlH(N(CH3)2)* + H*", "face": "Al₃Ta(110)", "about": "Part of a network of reactions for the thermal atomic layer deposition of Al3Ta on itself. The slab was cut from the crystal at rev-vdW-DF2's lattice (a = 3.846, c = 8.550 Å), and is 8.1 Å thick, with its lowest 57% of atoms held and Al outermost. In rev-vdW-DF2 it had the lowest surface energy of 23 endings of 9 low-index faces that aren't polar, each in its smallest cell, at chemical potentials midway between those of the film's equilibria with its two neighbouring solids. In rev-vdW-DF2's tests of this slab with Cl, CO and an adatom, a finer k-mesh than the energies' moved an energy of adsorption by up to 0.01 eV (0.7%), a wider cell (where the site was the same) by 0.01 eV (0.6%), and more held layers by 0.04 eV (2.3%), where the percentages are of those energies' mean size.", "method": "Plane-wave PAW DFT in our DFT code. rev-vdW-DF2 made the structures and vibrations, from starts that learned potentials proposed, and r²SCAN+rVV10, optB88-vdW and RPBE are single points on those structures. optB88-vdW is close kin to rev-vdW-DF2, so their agreement shows little, and RPBE has no dispersion, so it binds large fragments too weakly. A star marks what is adsorbed. Each fragment is alone in its cell on a clean face, where a film that grows is crowded and rough. Energies are electronic, with no zero-point energy unless they say so. The slab is Al66Ta18, with its lowest 48 atoms held, in a cell of 1.40 nm² by 25 Å, with a dipole correction. Its k-mesh is 2×2 shifted for structures and 3×3 for energies, which are extrapolated from a Gaussian smearing of 0.2 eV. Each energy had a search for lower electronic states. rev-vdW-DF2's also tested for a magnet, and the other methods have spin only where it found one. Wavenumbers are with the slab held still, so by the reduced mass the stretch of a bond to one of its atoms is too low, by up to about half where that atom is much the lighter. Reactants and products are each at their lowest found, and apart, from runs that aren't among those timed here. Free molecules and solids were relaxed in rev-vdW-DF2 too, in cells and meshes of their own, and each method has one cutoff for them and the slab. Atoms count as bonded within 1.22 times the sum of their covalent radii plus 0.1 Å, and hollows of different stacking aren't told apart.", "search": "The learned potential PET-MAD began 18 scans and 40 guesses with the bonds half made, and refined the lowest, which it also tried at 24 other places. Another learned potential climbed from 32 copies of the lowest tops. DFT tried 2 of the lowest paths, and a lower one may exist. Moves between sites and conformers are taken to be faster than the step. One calculator jumped between all these structures, which is the likely cause of any warning on its trajectory's energy.", "known_errors": ["Against 15 barriers of small molecules on Ru, Rh, Ir and NiAl, derived from measurements (three are those of functionals that match molecular beams, one of them RPBE), the mean absolute error was 0.41 eV (46% of the mean size) in rev-vdW-DF2, 0.50 (55%) in r²SCAN+rVV10, 0.35 (39%) in optB88-vdW and 0.16 (18%) in RPBE. On average rev-vdW-DF2 put the 7 from the gas 0.56 eV (77%) too low, the 5 splittings on the surface 0.29 eV (31%) too low and the 3 recombinations 0.28 eV (22%) too high. In rev-vdW-DF2, 29 differences between them of over 0.2 eV (0.87 on average) were 58% off, and 86% had the right sign. So rev-vdW-DF2 missed our pass mark (0.2 eV and 25%, with differences under 50% off and 85% right in sign). RPBE met it. Trends between faces are barely tested. No measured case had a halogen, a precursor or a large ligand, or was on Mo or a silicide.", "In all 26 whole reactions that were checked against tabulated enthalpies (of metal halides, carbonyls and RuO₄), all four methods put the way from the gaseous precursor to the film too far uphill, by a mean 1.6 to 1.9 eV a molecule (47% to 57% of the mean size). Their spread doesn't show this error, and how it's shared among the steps is unknown.", "A random 162 steps were searched again on PET-MAD alone, about three times as hard and from another seed. In rev-vdW-DF2 its top was over 0.1 eV lower (about 14% of a typical barrier) in 24, and that much higher in 11. Only 10 of the lower ones were converged saddles that lead to the products, and those were at most 0.5 eV lower.", "As a test of the program alone, VASP made r²SCAN+rVV10 single points on the same structures for 1099 steps of smaller fragments without spin. Its barriers differed from our DFT code's by a mean 0.004 eV (0.6% of their mean size), and by at most 0.03."], "outcome": "The top is a saddle that was converged on DFT's forces, with a negative curvature along its mode. DFT relaxations from its two sides gave the structures before and after it. Those could stop at 0.05 eV/Å, so either may be a shelf and no true minimum.", "top_above_the_reactants_eV": {"rev-vdW-DF2": 0.49, "r²SCAN+rVV10": 0.55, "optB88-vdW": 0.52, "RPBE": 0.46, "range": "0.09 eV, 18% of their mean size (0.06 eV without RPBE)"}, "top_above_the_free_molecule_eV": {"rev-vdW-DF2": -1.97, "r²SCAN+rVV10": -2.19, "optB88-vdW": -1.92, "RPBE": -1.11, "range": "1.08 eV, 60% of their mean size (0.27 eV without RPBE)", "signs": "agree"}, "reaction_energy_eV": {"rev-vdW-DF2": 0.67, "r²SCAN+rVV10": 0.73, "optB88-vdW": 0.69, "RPBE": 0.62, "range": "0.11 eV, 16% of their mean size (0.06 eV without RPBE)", "signs": "agree"}, "rates": {"about": "By transition-state theory, at kT/h over the highest in free energy of the top and the two sides, with no tunnelling, diffusion or count of equivalent paths. Where two fragments meet, a constant is per site, and is to be multiplied by both coverages. The adsorbate's atoms vibrate harmonically on a rigid slab, with imaginary modes and those under 50 cm⁻¹ raised to that, which understates the entropy of what is loosely bound.", "°C": [200, 300, 400], "forward": {"rev-vdW-DF2_zero_point_change_to_the_top_eV": -0.09, "rev-vdW-DF2_prefactor_over_the_top_at_300_°C_per_s": "2.0e+13", "log10_rate_constant_per_s": {"rev-vdW-DF2": [6.9, 8.2, 9.1], "r²SCAN+rVV10": [6.2, 7.6, 8.6], "optB88-vdW": [6.6, 7.9, 8.9], "RPBE": [7.4, 8.6, 9.4], "range": [1.2, 1.0, 0.8], "range_without_RPBE": [0.7, 0.6, 0.5]}}, "backward": "In every method its free energy only falls, so it's at the theory's ceiling of kT/h, about 1e13 per s.", "from_the_gas": {"about": "Of an ideal gas that is trapped at every collision, and then either leaves or takes this step, on 15 sites a nm².", "collisions_per_site_and_s_at_10_Pa": [9400.0, 8600.0, 7900.0], "log10_chance_per_collision": {"rev-vdW-DF2": [0.0, 0.0, 0.0], "r²SCAN+rVV10": [0.0, 0.0, 0.0], "optB88-vdW": [0.0, 0.0, 0.0], "RPBE": [0.0, 0.0, 0.0], "range": [0.0, 0.0, 0.0], "range_without_RPBE": [0.0, 0.0, 0.0]}}}, "in_rev-vdW-DF2": {"apart": {"AlH2(N(CH3)2)*": "Al to 2 Al and 1 Ta; N to 1 Al; H to 1 Al", "AlH(N(CH3)2)*": "Al to 4 Al and 1 Ta; N to 1 Al", "H*": "H to 2 Al"}, "along_the_path": {"before": {"eV_against_the_top_on_the_structures_mesh": -0.47, "parting_Al1–H11_Å": 1.81, "bonded": "Al to 4 Al and 1 Ta; N to 1 Al; H to 1 Al"}, "top": {"eV_against_the_top_on_the_structures_mesh": 0.0, "parting_Al1–H11_Å": 2.66, "bonded": "Al to 4 Al and 1 Ta; N to 1 Al; H to 1 Al"}, "after": {"eV_against_the_top_on_the_structures_mesh": -0.05, "parting_Al1–H11_Å": 2.87, "bonded": "Al to 4 Al and 1 Ta; N to 1 Al; H to 2 Al"}}, "at_the_top": {"bonds_to_the_slab_Å": {"Al1–Ta(s)": [2.67], "Al1–Al(s)": [2.81, 2.86, 2.98, 3.02], "N6–Al(s)": [2.01], "H11–Al(s)": [1.7]}, "own_bonds_Å": {"Al1–N6": 1.99, "C2–N6": 1.48, "N6–C7": 1.48, "Al1–H12": 1.61}, "bader_charge_e": "not given, as its basins were doubtful", "work_function_eV": {"clean": 4.01, "with_it": 3.86}, "d_band_centre_of_the_bonded_atoms_when_clean_eV": 0.47, "largest_move_of_a_slab_atom_Å": 0.18, "wavenumbers_cm-1": "378i 78 91 107 171 195 232 248 249 275 306 409 429 490 569 605 885 1022 1071 1093 1137 1205 1383 1411 1414 1415 1431 1437 1453 1788 2882 2894 2941 2957 2967 2974", "structure_Å": "Al1 0.00 0.00 1.41; C2 2.47 -0.86 2.71; H3 2.94 -0.09 2.07; H4 2.21 -0.39 3.68; H5 3.21 -1.66 2.90; N6 1.26 -1.39 2.05; C7 0.63 -2.38 2.95; H8 0.36 -1.92 3.92; H9 1.30 -3.23 3.14; H10 -0.30 -2.78 2.50; H11 0.42 2.63 1.47; H12 -0.86 0.46 2.68; Ta(s) 0.04 0.12 -1.26; Al(s) 1.49 -2.04 0.16; Al(s) -1.28 2.30 0.01; Al(s) -1.34 -2.04 -0.09; Al(s) 1.45 2.34 0.16"}}, "notes": ["No barrier was sought between the gas and its adsorbed state.", "In rev-vdW-DF2, r²SCAN+rVV10, optB88-vdW, RPBE the top lies below the reactants or the products, so the barrier is only the rise to the higher of those."], "notes_on_the_results": {"doubts": ["The minimum just after the top lies 0.20 eV below the products apart, so the way back from there is that much higher."]}, "run_times": ["a search for a fragment's poses with the learned potential PET-MAD (96 atoms): 473 s on 16 vCPUs (AMD EPYC).", "a search for a step's saddles with the learned potential PET-MAD (96 atoms): 580 s on 16 vCPUs (Intel Xeon).", "rev-vdW-DF2 search for a saddle and its ends in our DFT code, with the learned potential PET-MAD choosing the steps (96 atoms): 426 s on 16 vCPUs (AMD EPYC).", "rev-vdW-DF2 relaxation of a slab in our DFT code (84 atoms): 35 s on 16 vCPUs (AMD EPYC).", "rev-vdW-DF2 single point on a slab in our DFT code, with a search for lower electronic states, 3 runs (84 to 96 atoms): 18 to 240 s each on 16 vCPUs (AMD EPYC).", "r²SCAN+rVV10 single point on a slab in our DFT code, with a search for lower electronic states, 2 runs (84 to 96 atoms): 126 to 229 s each on 16 vCPUs (AMD EPYC, Intel Xeon).", "optB88-vdW single point on a slab in our DFT code, with a search for lower electronic states, 2 runs (84 to 96 atoms): 29 to 80 s each on 16 vCPUs (AMD EPYC, Intel Xeon).", "RPBE single point on a slab in our DFT code, with a search for lower electronic states, 2 runs (84 to 96 atoms): 28 to 158 s each on 16 vCPUs (AMD EPYC, Intel Xeon).", "searches for saddles and their ends with a learned potential, and not DFT (96 atoms): 7 s on one shared H100.", "rev-vdW-DF2 force constants of an adsorbate by finite differences in our DFT code, 2 runs (96 atoms): 509 to 850 s each on 16 vCPUs (AMD EPYC, Intel Xeon)."]}